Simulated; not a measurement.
{"formula": "Mo4Fe2N", "space_group": "Fd-3m", "property": "plasma frequency and Fermi velocity", "method": {"name": "r²SCAN", "program": "The DFT code and BoltzTraP2 26.3.1", "known_error": "In our tests on 28 metals, its plasma frequencies missed the measured ones by 13% in the median and were mostly too high, most of all in the magnets Fe and FeSn, at 1.7 and 2.6 times the measured."}, "notes": ["BoltzTraP2 interpolated the bands from 72 irreducible k-points. The sums over the Fermi surface are at 300 K, without spin–orbit coupling. The plasma frequency is Drude's, unscreened. All electrons are taken to have one mean free path λ, which isn't calculated. Correlations that make electrons heavier are left out.", "These are the figures of the magnetic order that is given, and can change much with that order.", "The remaining notes are on the crystal's structure and ground state.", "r²SCAN can give a metal moments that are too large, or that the real one lacks, and can choose the wrong order.", "r²SCAN puts the magnetic metals Cr, Fe and Co too low in energy beside many of their compounds, so this crystal's energy above the hull may be too high."], "structure": {"origin_choice": 2, "cell": {"a": 11.298}, "sites": [["Mo", "16c", 0, 0, 0], ["Mo", "48f", 0.4334, 0.125, 0.125], ["Fe", "32e", 0.2088, 0.2088, 0.2088], ["N", "16d", 0.5, 0.5, 0.5]], "relaxed_in": "r²SCAN", "starting_structure": "a calculated one from the Materials Project"}, "values": {"plasma_frequency_eV": 3.04, "rms_fermi_velocity_1e5_m_per_s": 2.5, "resistivity_times_mean_free_path_1e-16_ohm_m2": 15.7, "spin_polarisation_of_current_percent": 22}, "ground_state": {"method": "r²SCAN", "program": "dft", "energy_above_hull_meV_per_atom": 81, "magnetic_order": "ferromagnetic"}, "notes_on_the_results": {"notes": ["The mean plasma frequency is 2.37 eV for the majority spin and 1.90 eV for the minority spin, which add in squares. In these sums the two spins have 0.21 and 0.52 states per eV and atom, with root-mean-square velocities of 3.63 and 1.86 × 10⁵ m/s. With one relaxation time, the current's spin polarisation is 22%, in favour of the majority spin."]}, "run_times": {"this_property": ["r²SCAN single point with band energies, 7 runs (28 atoms, 7×7×7 k-mesh, spin-polarised): from 35 s (bands at 16 k-points) to 4.7 min (bands at 160 k-points) on 16 vCPUs, summing to 15 min.", "BoltzTraP2, band interpolation and Boltzmann transport, 3 runs (28 atoms, 27 bands): from 5 s (16 irreducible k-points) to 8 s (72 irreducible k-points) on 4 vCPUs, summing to 18 s.", "Together these used 3.9 vCPU-hours."]}}